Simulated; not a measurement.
{"subject": "AlAs with C on 1.56% of the Al sites (3.4×10²⁰ cm⁻³)", "series": ["Dopants on 1.56% of the Al sites of AlAs (3.4×10²⁰ cm⁻³)", "C on Al in AlAs"], "host": {"name": "AlAs", "space_group": "F-43m", "conventional_vectors_ang": {"a": [5.679, 0.0, 0.0], "b": [0.0, 0.0, 5.679], "c": [0.0, -5.679, 0.0]}, "about": "Its lattice was relaxed beforehand in our DFT code, with r²SCAN.", "conduction_edge_at": "X", "valence_edge_at": "Γ"}, "cell": {"about": "One neutral dopant in a periodic cell with the undoped lattice, so the dopants form an ordered array, all of them substitutional, with no pairs, clusters or compensating defects. It doesn't show whether so much can be dissolved, or how much of it would be active in a real sample. In particular, one neutral dopant can't form a negative DX centre by taking another's electron.", "formula": "Al63As64C", "nearest_dopants_apart_ang": 16.1, "vectors_ang": [[0.0, 11.357, 11.357], [11.357, 0.0, 11.357], [11.357, 11.357, 0.0]]}, "structure": {"method": "r²SCAN in VASP 6.6.1 (our patched build), on a k-mesh of 3×3×3, through Γ, with our own optimiser. PBEsol first relaxed 6 starts with no symmetry in a cell of 64 atoms: the dopant on its site, with its neighbours moved out or in, with a bond broken in either of two ways, and shaken. r²SCAN then relaxed the lowest few there, each with the symmetry that it nearly had, and the best once more with no symmetry and a bond stretched. The lowest, and up to three others that might be lower at this concentration, were then relaxed in this cell. A form with less symmetry is taken only if it's lower by about 0.03 eV. In r²SCAN, a dopant whose valence differs from the replaced atom's began with a moment, and unless one is given lost it, or was lower without it. A hybrid's own relaxation, which wasn't run, might trap a carrier that this leaves free.", "site": "Al site, beside 4 As", "point_group": "-43m", "keeps_the_site's_symmetry": true, "dopant's_move_ang": 0.0, "bonds_ang": ["As 2.175", "As 2.175", "As 2.175", "As 2.175"], "moment_bohr_magnetons": 0.65, "the_replaced_atom's_bonds_ang": ["As 2.459", "As 2.459", "As 2.459", "As 2.459"], "atoms_near_the_dopant_ang": ["C 0.000 0.000 0.000", "As 1.256 -1.256 -1.256", "As 1.256 1.256 1.256", "As -1.256 -1.256 1.256", "As -1.256 1.256 -1.256", "Al 2.783 2.783 -0.013", "Al -2.783 -2.783 -0.013", "Al 2.783 -0.013 2.783", "Al 0.013 -2.783 2.783", "Al -2.783 -0.013 -2.783", "Al 0.013 2.783 -2.783", "Al -0.013 2.783 2.783", "Al -2.783 0.013 2.783", "Al -2.783 2.783 0.013", "Al -0.013 -2.783 -2.783", "Al 2.783 0.013 -2.783", "Al 2.783 -2.783 0.013"]}, "lattice_strain": {"method": "r²SCAN in VASP 6.6.1 (our patched build): the doped cell's stress, less the undoped cell's and corrected for the plane waves' cutoff and the forces left on its atoms, over the host's stiffness. This is the strain that would free the cell, to first order, averaged over the dopant's orientations. It includes the free carriers' own effect. The bands below are at the undoped lattice, and the gap's further change is the undoped host's under this strain, in r²SCAN.", "known_error": "Against measured lattices, for 17 dopants in Si, Ge, diamond, GaAs, GaSb and two oxides, the median error in the strain over the dopants' density was 0.25 Å³, or 9%, with every sign right, which passed our check. In those oxides, Nb's in SrTiO₃ was 1% too large, and Sn's in In₂O₃ 37% too small. It has no layered host.", "mean_linear_strain_percent": -0.227, "linear_strain_over_the_dopants'_density_ang3": -6.66, "gap's_further_change_eV": -0.01}, "bands": {"method": "Each method is a self-consistent run in VASP 6.6.1 (our patched build) on the structure above, with a Gaussian smearing of 0.08 eV and no spin–orbit coupling. Our own script unfolds its orbitals by projecting them on the host's Bloch states. A doped cell's band edge is where most of the weight of the host's edge state has gone, so the dopant's own states may lie in the gap beyond it. Where the dopant splits degenerate states, an edge or valley is the mean of those that fold onto one k-point of the cell. Changes are from the same cell with no dopant, and an edge's own shift is against the mean potential at the cores of the host's atoms beyond the dopant's neighbours. A share on an atom is that of the weight within all the atoms' spheres. Carriers count as free where over half of their orbital (or 35%, if that gives a whole number of them) lies on the host's few states nearest the edge, or nearly all on its nearest dozen, and the edge itself holds some. Two filled orbitals that share one such state evenly count as one. The plane waves reach 430 eV, with the PAW files Al_GW, As_GW and C_GW. Levels are from the doped cell's valence edge, and their ranges are over the k-points that were run. The dopant's own are the states with over a quarter of their weight on it, within the energies that were looked at.", "known_error": "Which of a dopant's carriers are bound, and its own levels, weren't checked against measurements, and one dopant in a cell can't be a mixture of charge states. Mo on 6.25% of In₂O₃'s In sites has no free electrons here in HSE06, though measured Mo-doped films have 2 to 5×10²⁰ cm⁻³. In our tests on F in ZnO and Al in Si, a cutoff of 620 eV with finer grids moved the meta-GGAs' change of gap, Fermi level and mass by at most 1%. For Al in 54 atoms of Si, a finer k-mesh moved HSE06's by 3%, 1% and under 1%. The array's shape matters. For 147 dopants in two shapes of cell, scaled to one concentration, r²SCAN's change of gap differed by a median of 0.012 eV (28% of it), and for one in ten by over 0.04 eV, or more than its own size.", "r²SCAN, a meta-GGA": {"k_mesh": "3×3×3, through Γ", "spin": "It was started with a moment, and the array's moments are all parallel. An edge's level is the two spins' mean.", "outcome": "It gives no free carriers to the host's bands. The Fermi level lies in a partly filled band of the dopant's own making.", "moment_bohr_magnetons": {"cell": 0.65, "in_the_dopant's_sphere": 0.1, "in_its_neighbours'": 0.12}, "undoped_gap_eV": 1.808, "gap_change_eV": -0.021, "conduction_edge": {"shift_eV": -0.01, "weight_kept_percent": 96, "on_the_dopant_percent": 2.9, "minority_spin_over_majority_eV": 0.013}, "valence_edge": {"shift_eV": 0.011, "weight_kept_percent": 99, "on_the_dopant_percent": 0.2, "minority_spin_over_majority_eV": 0.005}, "conduction_band_at_the_level_that_one_electron_for_each_dopant_would_reach": {"slope_over_the_undoped_band's": 0.87, "at_each_pair_of_k_points": [0.86, 0.87], "with_only_the_seven_nearest_put_down_to_the_array": 0.86, "with_the_array's_own_slowing": 0.81, "weight_kept_percent": 82, "on_the_dopant_percent": 7.6, "mostly_in_its_shell": "p", "on_the_replaced_atom_when_undoped_percent": 0.9}, "impurity_bands_in_the_gap": [{"spin": "majority", "mean_eV": 1.16, "range_eV": [0.84, 1.24], "filled_percent": 83, "on_the_dopant_percent": 23, "on_its_neighbours_percent": 40, "can_hold_electrons": 1}, {"spin": "minority", "mean_eV": 1.36, "range_eV": [1.05, 1.45], "filled_percent": 17, "on_the_dopant_percent": 23, "on_its_neighbours_percent": 39, "can_hold_electrons": 1}], "energies_looked_at_eV": [-1.0, 3.8]}, "TASK, a meta-GGA made for band gaps": {"k_mesh": "3×3×3, through Γ", "spin": "It was started with a moment, and the array's moments are all parallel. An edge's level is the two spins' mean.", "outcome": "It gives no free carriers.", "moment_bohr_magnetons": {"cell": 0.93, "in_the_dopant's_sphere": 0.15, "in_its_neighbours'": 0.18}, "undoped_gap_eV": 2.451, "gap_change_eV": -0.034, "conduction_edge": {"shift_eV": -0.018, "weight_kept_percent": 93, "on_the_dopant_percent": 4.1, "minority_spin_over_majority_eV": 0.037}, "valence_edge": {"shift_eV": 0.016, "weight_kept_percent": 99, "on_the_dopant_percent": 0.3, "minority_spin_over_majority_eV": 0.009}, "gap_between_the_cell's_filled_and_empty_bands_at_the_k_points_run_eV": 0.021, "conduction_band_at_the_level_that_one_electron_for_each_dopant_would_reach": {"slope_over_the_undoped_band's": 0.8, "at_each_pair_of_k_points": [0.79, 0.81], "with_only_the_seven_nearest_put_down_to_the_array": 0.79, "with_the_array's_own_slowing": 0.73, "weight_kept_percent": 76, "on_the_dopant_percent": 11.0, "mostly_in_its_shell": "p", "on_the_replaced_atom_when_undoped_percent": 0.9}, "impurity_bands_in_the_gap": [{"spin": "majority", "mean_eV": 1.41, "range_eV": [1.14, 1.48], "filled_percent": 96, "on_the_dopant_percent": 25, "on_its_neighbours_percent": 44, "can_hold_electrons": 1}, {"spin": "minority", "mean_eV": 1.76, "range_eV": [1.5, 1.83], "filled_percent": 4, "on_the_dopant_percent": 25, "on_its_neighbours_percent": 44, "can_hold_electrons": 1}], "dopant's_own_levels": [{"shell": "s", "lies": "in the gap", "spin": "minority", "mean_eV": 1.76, "range_eV": [1.5, 1.83], "filled_percent": 4, "on_the_dopant_percent": 25}], "energies_looked_at_eV": [-1.1, 4.6], "notes": ["The cell's own gap is narrower than that between these edges, since other states lie between them."]}, "LAK, a meta-GGA made for gaps and bonding": {"k_mesh": "3×3×3, through Γ", "spin": "It was started with a moment, and the array's moments are all parallel. An edge's level is the two spins' mean.", "outcome": "It gives no free carriers.", "moment_bohr_magnetons": {"cell": 0.93, "in_the_dopant's_sphere": 0.12, "in_its_neighbours'": 0.18}, "undoped_gap_eV": 2.168, "gap_change_eV": -0.027, "conduction_edge": {"shift_eV": -0.016, "weight_kept_percent": 93, "on_the_dopant_percent": 3.6, "minority_spin_over_majority_eV": 0.026}, "valence_edge": {"shift_eV": 0.011, "weight_kept_percent": 99, "on_the_dopant_percent": 0.3, "minority_spin_over_majority_eV": 0.008}, "gap_between_the_cell's_filled_and_empty_bands_at_the_k_points_run_eV": 0.023, "conduction_band_at_the_level_that_one_electron_for_each_dopant_would_reach": {"slope_over_the_undoped_band's": 0.82, "at_each_pair_of_k_points": [0.81, 0.83], "with_only_the_seven_nearest_put_down_to_the_array": 0.81, "with_the_array's_own_slowing": 0.74, "weight_kept_percent": 76, "on_the_dopant_percent": 9.2, "mostly_in_its_shell": "p", "on_the_replaced_atom_when_undoped_percent": 0.9}, "impurity_bands_in_the_gap": [{"spin": "majority", "mean_eV": 1.29, "range_eV": [1.01, 1.37], "filled_percent": 97, "on_the_dopant_percent": 23, "on_its_neighbours_percent": 42, "can_hold_electrons": 1}, {"spin": "minority", "mean_eV": 1.68, "range_eV": [1.39, 1.76], "filled_percent": 3, "on_the_dopant_percent": 23, "on_its_neighbours_percent": 40, "can_hold_electrons": 1}], "energies_looked_at_eV": [-1.0, 4.1], "notes": ["The cell's own gap is narrower than that between these edges, since other states lie between them."]}, "no_result": {"HSE06": "It wasn't run in this cell."}, "agreement": "The methods agree on the number of free carriers. At the undoped lattice the gap narrows in r²SCAN, TASK and LAK."}, "run_times": ["PBEsol relaxation of a doped cell in VASP, 6 runs (64 atoms): 303 to 525 s each on 8 vCPUs (Intel Xeon).", "r²SCAN relaxation of a doped cell in VASP, 3 runs (64 to 128 atoms): 324 to 3,887 s each on 32 vCPUs (AMD EPYC, Intel Xeon).", "r²SCAN bands of the doped cell in VASP (128 atoms): 2,394 s on 32 vCPUs (AMD EPYC).", "r²SCAN bands of the undoped cell in VASP (128 atoms): 1,449 s on 32 vCPUs (AMD EPYC).", "TASK bands of the doped cell in VASP (128 atoms): 2,810 s on 32 vCPUs (AMD EPYC).", "TASK bands of the undoped cell in VASP (128 atoms): 1,526 s on 32 vCPUs (AMD EPYC).", "LAK bands of the doped cell in VASP (128 atoms): 2,842 s on 32 vCPUs (AMD EPYC).", "LAK bands of the undoped cell in VASP (128 atoms): 1,664 s on 32 vCPUs (AMD EPYC).", "r²SCAN stress of the doped cell in VASP (128 atoms): 3,901 s on 32 vCPUs (AMD EPYC).", "r²SCAN stress of the undoped cell in VASP (128 atoms): 1,325 s on 32 vCPUs (Intel Xeon)."]}